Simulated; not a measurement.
{"formula": "YScO3", "space_group": "Ibca", "property": "point defect", "of": {"defect": "interstitial O"}, "method": {"name": "r²SCAN supercell at one k-point, searched from several starting structures in PBEsol, corrected for its size, and set against HSE06's band edges, with the energies of the states that are stable or nearly so from a larger supercell of 160 atoms", "program": "VASP 6.6.1, with our DFT code for the band edges and the permittivity, and pydefect 0.10.1 for the correction", "known_error": "This sort of defect wasn't checked systematically, but donors' levels deeper than 0.1 eV were 0.4 eV from measured ones on average, and anion vacancies' 0.6 eV; formation energies were 0.5 eV off for Schottky and Frenkel pairs, nearly all in halides, and a like calculation of neutral oxygen vacancies was 0.8 eV off; those tests had no larger supercell."}, "notes": ["Charges from 0 to −2 were calculated, in a supercell of 80 atoms whose images lie 10.2 Å apart. There, at one mean-value k-point, away from Γ, VASP relaxed 18 defect structures with PBEsol, and then, with r²SCAN, the best at each charge that the defect held. A relaxation stops, often at its first step in the second functional, once it is predicted to gain under 4 meV more in the first or 8 meV in the second, and that gain is counted. One that runs out of steps may have up to 50 meV left. The size correction (after Kumagai and Oba) uses a static permittivity of 14.6 to 17.7 by axis.", "The remaining notes are on the crystal's structure and ground state.", "The gap in r²SCAN is typically 20 to 30% too narrow, by our tests."], "caution": "Some of these results are doubtful; see the notes after them.", "values": {"host_band_gap_eV": 5.62, "stable_charges": [0, -2], "further_charges_may_be_stable": true, "transition_levels": [{"charges": "0/-2", "above_valence_band_eV": 2.11, "below_conduction_band_eV": 3.5}], "formation_energy_with_fermi_level_at_valence_band_top_eV": {"0": 1.76, "-1": 4.17, "-2": 5.99}, "formation_energy_with_fermi_level_in_mid_gap_eV": 0.37, "growth_for_these_energies": {"favours_the_defect": "most", "chemical_potentials_from_elements_at_0_K_eV": {"O": -1.1}, "in_equilibrium_with": ["the phases into which the crystal would decompose, in its place", "O₂ gas at 1000 K and 1 bar"]}, "opposite_growth": {"chemical_potentials_from_elements_at_0_K_eV": {"O": -6.43}, "in_equilibrium_with": ["the phases into which the crystal would decompose, in its place", "elemental Sc", "solid Sc₂O₃ from the Materials Project"], "adds_to_formation_energy_eV": 5.33}, "capture_of_a_carrier": {"charge_before": 0, "captures": "electron", "zero_phonon_line_eV": 3.21, "relaxation_energy_eV": 3.16, "mean_phonon_energy_meV": 56, "huang_rhys_factor": 56.7, "classical_barrier_to_nonradiative_capture_eV": 0.0, "emission_peak_if_radiative_eV": null, "emission_width_at_300_K_eV": null}}, "structure": {"cell": {"a": 10.187, "b": 10.213, "c": 10.293}, "sites": [["Y", "8d", 0.25, 0.0322, 0], ["Y", "8e", 0, 0.25, 0.0361], ["Sc", "8b", 0.25, 0.25, 0.25], ["Sc", "8c", 0.4626, 0, 0.25], ["O", "16f", 0.1098, 0.1505, 0.8744], ["O", "16f", 0.1163, 0.1082, 0.1616], ["O", "16f", 0.1577, 0.1224, 0.6182]], "relaxed_in": "r²SCAN", "starting_structure": "an ordered model of a disordered alloy, made by putting other elements into a structure from the Materials Project or the Crystallography Open Database and relaxing it with the learned potential PET-OMat"}, "ground_state": {"method": "r²SCAN", "program": "our DFT code", "energy_above_hull_meV_per_atom": 38, "magnetic_order": "none"}, "notes_on_the_results": {"notes": ["Aligned by the mean electrostatic potential, HSE06's valence-band top lies 0.72 eV below r²SCAN's, and its conduction-band bottom 0.36 eV above r²SCAN's, whose gap is 4.54 eV with the supercell's settings. Unless it is said below, a deep level stays put while those edges move, so its depth changes by that edge's shift.", "With r²SCAN, VASP also relaxed the states that are stable or nearly so in a larger supercell, of 160 atoms whose images lie 14.4 Å apart, and corrected them likewise. That changed their energies by −0.01 eV at 0, −0.01 eV at −1 and −0.13 eV at −2. The results include those changes, while the structures, the relaxation that follows a capture and any other state's energy are the first cell's. Counting from the valence-band top, the first cell alone gave (0/−2) at 2.17 eV. A still larger cell might move the formation energy by up to as much again, either way.", "The level (0/−2) takes more than one electron at once (negative U), and there the charge −1 lies 0.30 eV higher.", "At a charge of −2, it has 2 Sc at 2.04 to 2.10 Å and 2 Y at 2.21 Å. At a charge of 0, it has 1 O at 1.50 Å, and one O atom has moved 0.9 Å away from it.", "These energies put the crystal 38 meV per atom above its competing phases of other formulas, so it is taken as level with them, which narrows the chemical potentials' range or fixes them. From its element at 0 K, whatever else that would form, it costs 1.10 eV less.", "At a charge of 0 the defect can capture an electron from the conduction-band bottom, which frees 3.21 eV. The atoms then move, by 3.6 amu^½ Å in mass-weighted distance, and give 3.16 eV to phonons, so the emission peaks at 0.04 eV. Of that relaxation, 0.30 eV is the correction for the cell's size, mostly for the ions' polarisation beyond it. The motion and its forces are only those within the cell. By the forces that set off that motion, the phonons' mean energy is 56 meV, and so the Huang–Rhys factor is 57. That makes the band 0.99 eV wide at half its height in the cold, and 1.11 eV at 300 K. The two states' parabolas cross 0.00 eV up, which is the classical barrier to capture without light. Any error in HSE06's gap passes into these energies. This capture is at the level (0/−1), 2.41 eV above the valence-band top and 3.21 eV below the conduction-band bottom. That isn't among the levels above, since the state at a charge of −1 misses being stable by 0.30 eV where it comes nearest. In that state, with one unpaired electron and 83% of the atoms' spin on two O, it has 1 Sc at 2.02 Å, 1 O at 2.20 Å and 2 Y at 2.24 to 2.41 Å, and one O atom has moved 0.9 Å away from it. Stiff modes rule the phonons' mean energy, so the Huang–Rhys factor is a lower bound. By these energies so much of what the capture frees goes to phonons that it would hardly give light, so its peak and width are only for information. The electron is taken from its band's edge, though by this method it first traps itself in this crystal, by 0.47 eV, which would lower the zero-phonon line by as much. In our tests in GaN, this method's emission peaks were 0.15 to 0.9 eV too low.", "No run was made at a positive charge, since the search stops where PBEsol shows no level of the defect's own for more holes, so such a state isn't ruled out.", "O₂ is taken as no richer than at 1000 K and 1 bar, and all else is at 0 K. With the Fermi level less than 2.62 eV below the conduction-band bottom its energy is below zero, so it would form until it had pushed the Fermi level back.", "Each charge's spin was chosen at a k-point that splits degenerate levels, and in PBEsol unless another came close there, so a higher one may be the true one. Only its likeliest places were calculated, so a lower one may have been missed. Only the nearest neighbours are listed, so longer bonds may be left out. HSE06 often makes so wide a gap too narrow, by a few tenths of an eV or, in the widest, by over 2 eV, so levels may lie further from one edge or both than is given, and one just inside the true gap may be missed. The edges' error also passes into the formation energies of charged states, and of those with a shallow or localised carrier.", "The remaining notes are on the crystal's structure and ground state.", "Another structure of this formula, one from the Materials Project in space group Pnma, lies 23 meV per atom below the crystal."]}, "run_times": {"this_property": ["Our DFT code, r²SCAN single point (40 atoms, 3×3×3 k-mesh): 17 s on 4 vCPUs (AMD EPYC).", "Our DFT code, HSE06 single point with band energies (40 atoms, 16 k-points, bands at 5 k-points): 5.4 min on 16 vCPUs (Intel Xeon).", "Our DFT code, r²SCAN single point with band energies (40 atoms, 32 k-points, bands at 4 k-points): 28 s on 4 vCPUs (Intel Xeon 6975P-C).", "Our DFT code, r²SCAN DFPT Γ-point phonons, permittivity and Born charges with their ground state (40 atoms, 3×3×3 k-mesh, further k-points of its own for the field's response): 7 s on one H100 GPU.", "pydefect, finite-size charge corrections, 15 runs: 2 to 4 s each on 4 vCPUs (AMD EPYC), summing to 43 s.", "Its runs, timed or not, include those on the perfect crystal, and any on an element, but not those behind its hull of competing phases."]}}